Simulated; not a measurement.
{"formula": "Zr6TiGa2", "space_group": "P-62m", "property": "relaxed structure and formation energy", "method": {"name": "r²SCAN", "program": "dft", "known_error": "On alloys and other crystals with few anions or none in our tests, it missed measured formation enthalpies by 0.05 eV per atom and volumes by 1.5% on average. Its competing phases and elements may have used any of our builds. Put on one zero, their energies agreed within 0.13 meV per atom in nine of ten, but about one magnetic run in fifty ended in another state."}, "notes": ["The hull is built from a list of measured and predicted phases of these elements, in the same method. Most of those were relaxed by a learned potential and then loosely by DFT, which in a few left the potential's cell as it was.", "In our tests the cohesive energies of 22 transition metals missed by 0.4 eV per atom on average, and a compound carries its elements' errors in proportion.", "The states at the Fermi level are averaged over about 0.1 eV.", "A label such as Zr1 counts that element's sites, in the structure's order.", "The formation energy is relative to ω-Zr (lower in r²SCAN than its usual form), ω-Ti (lower in r²SCAN than its usual form) and α-Ga.", "Our list of phases has no other structure of this formula, so none was compared."], "values": {"formation_energy_eV_per_atom": -0.265, "energy_above_hull_meV_per_atom": 90, "cohesive_energy_eV_per_atom": 5.21, "band_gap_eV": 0.0, "states_at_fermi_level_per_eV_per_atom": 0.78, "unenhanced_sommerfeld_coefficient_mJ_per_K2_per_mol_of_atoms": 1.83, "density_g_per_cm3": 6.43, "volume_Å3_per_atom": 21.06, "magnetic_order": "none", "dimensions_of_bonding": 3, "is_polar": false, "nearest_neighbours_Å": {"Zr–Ti": 2.73, "Zr–Ga": 2.81}, "neighbours": {"Zr1": "4 Ga at 3.00 Å, 1 Ti at 3.07 Å and 6 Zr (2 at 3.18 and 4 at 3.36 Å)", "Zr2": "2 Ti at 2.73 Å, 2 Ga at 2.81 Å and 8 Zr (2 at 3.17, 2 at 3.18 and 4 at 3.36 Å)", "Ti": "9 Zr (6 at 2.73 and 3 at 3.07 Å) [tricapped trigonal prism]", "Ga": "9 Zr (3 at 2.81 and 6 at 3.00 Å) [tricapped trigonal prism]"}, "lowest_mixture_of_other_formulas": [{"formula": "Zr2Ga", "space_group": "I4/mcm", "share_of_atoms": 0.333, "formation_energy_eV_per_atom": -0.53, "structure_is_from": "the Materials Project"}, {"formula": "ZrTiGa", "space_group": "P4/nmm", "share_of_atoms": 0.333, "formation_energy_eV_per_atom": -0.535, "structure_is_from": "Alexandria"}, {"formula": "Zr", "share_of_atoms": 0.333}], "energy_above_that_mixture_meV_per_atom": 90}, "structure": {"cell": {"a": 7.344, "c": 4.059}, "sites": [["Zr", "3f", 0.4175, 0, 0], ["Zr", "3g", 0.7507, 0, 0.5], ["Ti", "1a", 0, 0, 0], ["Ga", "2d", "1/3", "2/3", 0.5]], "relaxed_in": "r²SCAN", "before_relaxation": {"source": "a calculated one from the Alexandria database", "space_group": "P-62m", "cell": {"a": 7.625, "c": 3.766}, "sites": [["Zr", "3f", 0.4005, 0, 0], ["Zr", "3g", 0.7388, 0, 0.5], ["Ti", "1a", 0, 0, 0], ["Ga", "2d", "1/3", "2/3", 0.5]]}}, "notes_on_the_results": {"notes": ["DFT reaches this structure both by itself and after a learned potential has taken the relaxation's first steps. No distortion of lower symmetry was looked for, except any that an order of spins or orbitals brings, so the crystal may be unstable against one.", "No lower state came from starting with parallel or opposed spins."]}, "run_times": {"relaxation_and_ground_state": ["The learned potential PET-MAD, first guess at the structure, which DFT may not use (9 atoms): 17 s on 4 vCPUs (Intel Xeon).", "r²SCAN single point, 17 runs: from 8 s (9 atoms, 225 k-points, light settings) to 46 s (18 atoms, 5×5×5 k-mesh, spin-polarised, light settings) on 4 vCPUs, summing to 6.4 min.", "r²SCAN single point, 3 runs (18 atoms, spin-polarised, light settings): from 32 s (180 k-points) to 36 s (162 k-points) on 16 vCPUs (AMD EPYC), summing to 1.7 min.", "r²SCAN relaxation, 3 runs (9 atoms): from 10 s (112 k-points, 2 steps) to 40 s (225 k-points, 6 steps) on 4 vCPUs (Intel Xeon), summing to 83 s.", "r²SCAN single point with band energies (9 atoms, 270 k-points, bands at 120 k-points): 10 s on 16 vCPUs (AMD EPYC).", "Together these used 62 vCPU-minutes."]}}